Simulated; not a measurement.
{"formula": "YZr2Ir3", "space_group": "P4/mmm", "property": "optical response and colour of a metal", "method": {"name": "r²SCAN", "program": "dft", "known_error": "In our tests on 21 metals, its reflectance near 633 nm missed the measured one by 4 percentage points in the median, but by 19 to 28 in copper, TiN and AuAl₂, and in an earlier test by 38 in VN."}, "notes": ["The spectrum is that of independent particles, without local fields or spin–orbit coupling. The free electrons' damping isn't calculated, but taken as 0.1 eV. The transitions between bands are smeared by 0.1 eV, and their lifetimes, which would smooth peaks and dips, are left out.", "A reflectance is a flat surface's at normal incidence, and the colour is that of its mirror reflection in daylight. They and ε are means over polarisations. The film is free-standing and has that mean ε, and the sunlight is AM1.5G. The sphere is far smaller than the wavelength, and a value for a range is a mean over photon energy. The dip is the lowest clear local minimum from 390 to 750 nm, and its place is only rough.", "These are the figures of the magnetic order that is given, and can change much with that order. The plasma energy and colour can be far off if the moments are false.", "The lowest plasmon is taken as the first energy at which ε₁ rises through zero with an ε₂ under 2, or under 5 if that zero is sharp. The strongest peak of energy loss can lie far higher. Over 8 eV ε₁ often grazes zero, so the plasmon can be many eV wide, and another zero could have counted. Its energy hasn't been tested against measurement."], "caution": "The crystal's structure or ground state is in some doubt; see the notes after the results.", "values": {"unscreened_plasma_energy_of_free_electrons_eV": 4.72, "least_unscreened_plasma_energy_over_polarisations_eV": 4.36, "polarisation_of_plasmon_and_onset": "across c", "lowest_plasmon_eV": 13.54, "interband_onset_eV": null, "reflectance_percent": {"450 nm": 40, "550 nm": 47, "633 nm": 52, "650 nm": 52}, "permittivity_at_633_nm": {"ε1": -0.17, "ε2": 17}, "dip_in_reflectance": {"wavelength_nm": 440, "reflectance_percent": 39}, "interband_ε2": {"0.5 eV": 59, "0.75 eV": 41, "1 eV": 30, "1.25 eV": 26, "1.5 eV": 21, "2 eV": 16, "3 eV": 13, "5 eV": 12}, "plasmonic_quality_−ε1/ε2_at_633_nm": 0.01, "colour_CIELAB": {"L*": 74, "a*": 1, "b*": 7, "C*": 7}, "sunlight_absorbed_by_an_opaque_piece_percent": 43, "daylight_through_a_10_nm_film_percent": 30, "width_of_hyperbolic_range_eV": 0.0, "absorption_of_a_small_sphere_in_water_um2_per_um3": {"400 to 700 nm": 15, "700 to 1350 nm": 5.9}, "mean_interband_ε2_from_800_to_2500_nm": 34}, "structure": {"cell": {"a": 3.252, "c": 10.603}, "sites": [["Y", "1a", 0, 0, 0], ["Zr", "2g", 0, 0, 0.3383], ["Ir", "1d", 0.5, 0.5, 0.5], ["Ir", "2h", 0.5, 0.5, 0.1936]], "relaxed_in": "r²SCAN", "starting_structure": "a calculated one from the Alexandria database"}, "ground_state": {"method": "r²SCAN", "program": "dft", "energy_above_hull_meV_per_atom": 58, "magnetic_order": "antiferromagnetic", "kind_of_order_is_decided_in_this_method": false}, "notes_on_the_results": {"notes": ["The free electrons' plasma energy is 4.72 eV (4.9 across c and 4.4 along c). The plasmon is given for light polarised across c, where the crystal conducts best. That polarisation's ε₁ first rises through zero at 2.13 eV, but with an ε₂ of 14 that is too damped to count as a plasmon. The lowest zero that is sharp, or has little loss, is the plasmon at 13.54 eV.", "Up to 8 eV, the mean ε₂ of the transitions between bands has a local peak of 18 at 4.2 eV. For light polarised across c, the ε₂ of the transitions between bands is already over 1 at 0.3 eV, the lowest energy that is looked at, so no onset is given. A clear window, in which it stays under 1 just above the plasmon, is looked for only where the plasmon lies under 5 eV.", "At 633 nm, by axis, ε is −1.7 + 15i across c and 2.9 + 20i along c.", "Between 0.5 and 5 eV, a small sphere of it in water absorbs with its most prominent peak at 2.61 eV, where its cross-section for each volume is 18 μm² per μm³ and ε is 1.3 + 11i for the polarisation that absorbs most. By 5 eV that cross-section has risen further, to 46. The sphere's plasmon needs ε₁ near −3.5 and a small ε₂.", "From 1.57 eV to 2.12 eV, ε₁ is negative for one polarisation and positive for another, and that is the widest of several such stretches. But to count as hyperbolic it has to be larger in size than ε₂ in both, and no such range is 0.05 eV wide. Within that stretch it comes nearest at 1.87 eV, where ε is −2.7 + 17i across c and 3.1 + 19i along c.", "The remaining notes are on the crystal's structure and ground state.", "The magnetic order is undecided, since the lowest states are too close to rank with confidence. Only some starts reach its moments, and DFT often gives such a metal moments that the real one lacks, so this one's may not be real.", "The moments vanish in a run with spin–orbit coupling, so the magnetic order that is given may exist only without it."]}, "run_times": {"this_property": ["r²SCAN single point with independent-particle optics (6 atoms, 768 k-points, 192-point k-mesh for the optics, 109 bands, k·p interpolation between the k-points, spin-polarised): 2.1 min on 4 vCPUs (AMD EPYC)."]}}